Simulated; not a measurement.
{"formula": "BaZrSi3O9", "space_group": "P-6c2", "property": "vacancy", "of": {"defect": "Si vacancy", "charge": 0}, "method": {"name": "r²SCAN supercell, relaxed in a fixed cell", "program": "dft", "known_error": "In 25 pure metals the vacancy's energy was 0.3 eV from the measured one on average and up to 1.1 eV off, and five vacancies other than O's in compounds with a gap were 0.2 to 1.1 eV too low; no alloy or metallic compound was checked, and of magnetic compounds only two oxides, whose O vacancies were 0.3 and 0.9 eV too high."}, "notes": ["Those differ slightly, which adds to the error of any difference between the runs, and can by itself fail a check.", "It is in a supercell of 84 atoms that repeats every 10.1 Å.", "In the compound the chemical potential of Si is at most its element's, and wherever it is lower, the vacancy costs less by as much.", "Only the neutral defect was calculated, though in a crystal with a gap a charged one may cost less.", "The remaining notes are on the crystal's structure and ground state.", "The gap in r²SCAN is typically 20 to 30% too narrow, by our tests."], "caution": "Some of these results are doubtful; see the notes after them.", "structure": {"cell": {"a": 6.785, "c": 10.059}, "sites": [["Ba", "2a", 0, 0, 0], ["Zr", "2c", "1/3", "2/3", 0], ["Si", "6k", 0.4436, 0.054, 0.25], ["O", "6k", 0.4213, 0.2842, 0.25], ["O", "12l", 0.0857, 0.4061, 0.117]], "relaxed_in": "r²SCAN", "starting_structure": "a calculated one from the Materials Project"}, "values": {"formation_energy_with_its_atom_put_in_its_element_eV": 13.15, "the_same_with_no_atom_moved_eV": 16.45, "element_as": "Si (space group Fd-3m)", "change_of_net_moment_muB": 2.0}, "ground_state": {"method": "r²SCAN", "program": "dft", "energy_above_hull_meV_per_atom": 0, "magnetic_order": "none"}, "notes_on_the_results": {"notes": ["Relaxing moves the nearest atoms: 4 O by between 0.96 Å inwards and 0.93 Å outwards. That counts only the distance from the site, and the whole move is up to 1.52 Å. The distances that shorten by 0.4 Å or more, to under 3.6 Å, are 1 O–O from 2.68 to 1.24 Å, 3 Ba–O from 3.56 to 2.71 Å, 2 Ba–Si from 3.80 to 3.38 Å, 1 O–Zr from 4.22 to 3.24 Å, 1 O–Si from 3.64 to 3.07 Å, 2 O–Si from 4.04 to 3.31 Å and 6 more, which may include new bonds. One further O atom moves by 0.7 Å.", "The crystal's gap in r²SCAN is 5.38 eV, and the vacancy leaves 6.0 electrons in it, about 0.4 eV above the valence band, and 2.0 empty states in it, about 2.1 eV above the valence band. Further empty levels lie down to about 0.2 eV under the conduction band, and further filled levels lie up to about 0.3 eV above the valence band.", "Many real oxides, nitrides and halides trap a hole on one or two anions beside a cation's vacancy, and a functional without exact exchange tends to spread it. So such a vacancy's empty levels may lie much deeper in the gap, and nothing here shows that it is a shallow acceptor.", "A learned potential (PET-OMat) gave DFT its first guess. It also pushed the atoms around this vacancy to look for other minima, and the lowest that it reached in that way led DFT to a higher form. Nine further starting structures for DFT had a new bond or two between the vacancy's anions, or one anion moved into the empty site. Those gave no clearly lower form. Each guess in which two O had paired was also relaxed with spin on them from its first step. That gave the lowest form. Such a search can miss a still lower form. Also relaxed: the same site from a pushed guess, 0.13 eV higher (its largest move is O's 1.61 Å, its shortest new contact is O–O at 1.40 Å and its highest filled level lies about 1.0 eV above the valence band); the same site from a starting structure with bonded anions, 0.16 eV higher (its largest move is O's 1.07 Å, its shortest new contact is O–O at 1.21 Å and its highest filled level lies about 0.8 eV above the valence band); the same site from a starting structure with an anion in the empty site, 0.48 eV higher (its largest move is O's 1.88 Å, its shortest new contact is O–O at 1.40 Å and its highest filled level lies about 1.2 eV above the valence band); the same site from a starting structure with bonded anions, 0.84 eV higher; the same site from the undistorted crystal, 1.00 eV higher; the same site from a starting structure with an anion in the empty site, 1.34 eV higher; the same site from a starting structure with bonded anions, 1.53 eV higher. Part of that comparison is only on the relaxation's coarser k-points."]}, "run_times": {"this_property": ["The learned potential PET-OMat, relaxations of a supercell with a vacancy (83 atoms, 1 defect position): 87 s on 16 vCPUs (Intel Xeon).", "r²SCAN relaxation in a fixed cell, 12 runs (83 atoms, 2×2×2 k-mesh): from 64 s (7 steps) to 4.0 min (22 steps) on 16 vCPUs (Intel Xeon), summing to 22 min.", "r²SCAN single point, 26 runs (83 atoms): from 30 s (2×2×2 k-mesh) to 3.2 min (2×2×2 k-mesh, spin-polarised) on 16 vCPUs (Intel Xeon), summing to 30 min.", "r²SCAN single point, 2 runs (28 atoms): 29 s (24 k-points) and 48 s (81 k-points) on 4 vCPUs (Intel Xeon).", "r²SCAN relaxation in a fixed cell, 3 runs (2×2×2 k-mesh): from 44 s (84 atoms, 6 steps) to 7.9 min (83 atoms, spin-polarised, 12 steps) on 16 vCPUs (Intel Xeon), summing to 11 min.", "r²SCAN single point, 3 runs (83 atoms, 2×2×2 k-mesh, spin-polarised): 3.5 to 9.5 min each on 4 vCPUs (Intel Xeon), summing to 17 min.", "r²SCAN single point (83 atoms, 3×3×3 k-mesh, spin-polarised): 2.7 min on 16 vCPUs (Intel Xeon).", "r²SCAN single point (83 atoms, 2×2×2 k-mesh, spin-polarised): 4.1 min on 16 vCPUs (Intel Xeon).", "Together these used 20 vCPU-hours.", "Its runs, timed or not, include those on the perfect crystal, but not any shared ones behind its element's energy."]}}